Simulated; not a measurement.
{"fragment": "HI", "formula": "HI", "covered_by": "CO*, 10 in the cell, or 9.8 a nm²", "face": "Ru(0001)", "about": "Part of a network of reactions for the thermal atomic layer deposition of Ru on itself. The slab was cut from the crystal at rev-vdW-DF2's lattice (a = 2.711, c = 4.276 Å), and is 6.4 Å thick, with its lowest 50% of atoms held. In rev-vdW-DF2's tests of this slab with Cl, CO and an adatom, a finer k-mesh than the energies' moved an energy of adsorption by up to 0.01 eV (0.5%), a wider cell (where the site was the same) by 0.01 eV (0.6%), and more held layers by 0.07 eV (3.3%), where the percentages are of those energies' mean size.", "method": "Plane-wave PAW DFT in our DFT code. rev-vdW-DF2 made the structures and vibrations, from starts that learned potentials proposed, and r²SCAN+rVV10, optB88-vdW and RPBE are single points on those structures. optB88-vdW is close kin to rev-vdW-DF2, so their agreement shows little. RPBE has no dispersion, so it binds large fragments too weakly, to the slab and to each other. A star marks what is adsorbed. Energies are electronic, with no zero-point energy unless they say so. PET-MAD ran with D3 dispersion. The slab is Ru64, with its lowest 32 atoms held, in a cell of 1.02 nm² by 22.5 Å, with a dipole correction. Its k-mesh is 2×2 shifted for structures and 3×3 shifted for energies, which are extrapolated from a Gaussian smearing of 0.2 eV. Each energy had a search for lower electronic states. rev-vdW-DF2's also tested for a magnet, and the other methods have spin only where it found one. In a bond or a structure the slab's atoms are marked (s) and the layer's (l), and z is from the slab's highest atom under the layer alone. Atoms count as bonded within 1.22 times the sum of their covalent radii plus 0.1 Å, and hollows of different stacking aren't told apart. Wavenumbers are with the slab held still, so by the reduced mass the stretch of a bond to one of its atoms is too low, by up to about half where that atom is much the lighter. The layer is held still too, so the stretch of a heavy atom's bond to one of its light atoms can be several times too low. The layer's copies are spectators, and whatever the equation names is added to them. Every structure has that same count, which stay whole on the slab but are arranged anew, and its energy is taken against the layer alone, as its own search arranged it, which needn't be the lowest way. What is added can squeeze the spectators into the rest of a small cell, which can cost more than on a wide face at this coverage. Only a metal atom that is added, bare or in a complex, may bond to spectators, and not if one of its ligands is their like. Any other bond to one counts as another species, and so as another step. Whether such a layer would form, or last at a process's temperature, isn't tested here.", "the_layer_alone_in_rev-vdW-DF2": {"copies_by_their_bonds": {"C to 3 Ru": 7, "C to 1 Ru": 3}}, "known_errors": ["Against 9 binding energies of H, O and small molecules on Ru, Rh and Ir, derived from measurements, the mean absolute error was 0.33 eV (29% of the mean size) in rev-vdW-DF2, 0.49 (43%) in r²SCAN+rVV10, 0.33 (29%) in optB88-vdW and 0.29 (25%) in RPBE. In rev-vdW-DF2, all of them were too strong. RPBE's error is mostly that of NH₃ and two alkanes, which it binds too weakly or not at all. In rev-vdW-DF2, 7 differences between them of over 0.2 eV (0.61 on average) were 25% off, and 100% had the right sign. So rev-vdW-DF2 missed our pass mark (0.2 eV and 25%, with differences under 50% off and 85% right in sign). Trends between faces are barely tested. No measured case had a halogen, a precursor or a large ligand, or was on Mo or a compound.", "That check is of clean faces. Among spectators only two values were checked, water's binding among O on Ru and CO's barrier to burning among O on Rh (with 0.44 of a layer, against the measured 0.5), and the mean absolute error was 0.18 eV (20% of the mean size) in rev-vdW-DF2, 0.33 (37%) in r²SCAN+rVV10, 0.18 (21%) in optB88-vdW and 0.27 (30%) in RPBE. These are too few for a pass.", "A lower arrangement may exist. A fragment that is no step's reactant has seldom had such a start.", "Of 161 random states and tops on covered faces, a search twice as long from another seed found one lower by over 0.1 eV for 29 (18%), by 1.12 eV at most, and only a higher one for 25. It found one for 1 of the 2 that had none.", "In 14 random cases with no spin in the narrower cells, VASP's r²SCAN+rVV10 gave the saddles' heights over their two ends within 0.008 eV of this program's on average (1.0% of their mean size), and 0.04 eV at worst."], "search": "The learned potential PET-MAD relaxed 72 starts, and then 32 changes to the lowest. Some were set aside, as it bonded to a spectator (18 starts); it broke up (17 starts). Another learned potential relaxed the lowest again. DFT relaxed 5 of the proposed structures.", "reaction": "HI(g) → HI*", "its_energy_eV": {"covered": {"rev-vdW-DF2": -0.63, "r²SCAN+rVV10": -0.79, "optB88-vdW": -0.58, "RPBE": 0.54, "range": "1.33 eV, 209% of their mean size (0.21 eV without RPBE)", "signs": "differ, but only by RPBE's"}, "clean": {"rev-vdW-DF2": -0.78, "r²SCAN+rVV10": -0.9, "optB88-vdW": -0.77, "RPBE": -0.17}}, "rise_from_the_clean_face_eV": {"rev-vdW-DF2": 0.15, "r²SCAN+rVV10": 0.11, "optB88-vdW": 0.19, "RPBE": 0.72, "range": "0.61 eV, 209% of their mean size (0.08 eV without RPBE)", "signs": "agree"}, "in_rev-vdW-DF2": {"bonded": "I to 3 Ru", "bonded_on_the_clean_face": "I to 1 Ru", "bonds_to_the_slab_Å": {"I1–Ru(s)": [2.75, 2.75, 3.2]}, "own_bonds_Å": {"I1–H2": 1.68}, "bader_charge_e": 0.34, "bader_charges_e": {"I1": 0.37, "H2": -0.03}, "work_function_eV": {"the_layer_alone": 6.91, "with_it": 6.37}, "wavenumbers_cm-1": "54 90 97 323 443 1858", "to_the_nearest_spectators_Å": ["I1–O(l) 3.19", "I1–O(l) 3.19", "I1–C(l) 3.51"], "structure_Å": "I1 0.00 0.00 2.33; H2 -0.02 1.59 2.86; Ru(s) 0.00 -2.10 -0.09; Ru(s) -1.33 0.27 -0.07; Ru(s) 1.33 0.26 -0.07; O(l) 2.96 1.13 2.67; O(l) -2.96 1.14 2.67; C(l) -2.76 -2.12 1.82"}, "doubts": ["Some of these results are doubtful; see the notes after them."], "notes_on_the_results": {"doubts": ["In rev-vdW-DF2 2 of 3 starts of HI* on the clean face didn't stay as they were. The lowest of those became H* + I*, 2.30 eV below the given state, which may be short-lived."]}, "run_times": ["a search for a fragment's layers with the learned potential PET-MAD (104 atoms): 2,716 s on 16 vCPUs (AMD EPYC).", "anneals by molecular dynamics, and relaxations with a learned potential, and not DFT (84 atoms): 67 s on one shared H100.", "relaxations with a learned potential, and not DFT, 2 runs (84 to 86 atoms): 2 to 3 s each on one shared H100.", "rev-vdW-DF2 relaxation of a slab in our DFT code, 9 runs (84 to 86 atoms): 60 to 220 s each on 16 vCPUs (AMD EPYC, Intel Xeon).", "rev-vdW-DF2 single point on a slab in our DFT code, with a search for lower electronic states, 4 runs (84 to 86 atoms): 22 to 448 s each on 16 vCPUs (AMD EPYC).", "a search for a fragment's poses with the learned potential PET-MAD (66 atoms): 152 s on 16 vCPUs (AMD EPYC).", "a search for a fragment's poses among spectators with the learned potential PET-MAD (86 atoms): 502 s on 16 vCPUs (Intel Xeon).", "r²SCAN+rVV10 single point on a slab in our DFT code, with a search for lower electronic states, 2 runs (84 to 86 atoms): 137 to 207 s each on 16 vCPUs (AMD EPYC, Intel Xeon).", "optB88-vdW single point on a slab in our DFT code, with a search for lower electronic states, 2 runs (84 to 86 atoms): 42 to 68 s each on 16 vCPUs (AMD EPYC).", "RPBE single point on a slab in our DFT code, with a search for lower electronic states, 2 runs (84 to 86 atoms): 32 to 53 s each on 16 vCPUs (AMD EPYC).", "rev-vdW-DF2 force constants of an adsorbate by finite differences in our DFT code (86 atoms): 240 s on 16 vCPUs (Intel Xeon)."]}